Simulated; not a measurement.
{"step": "Ru(dmbd)(CO)3* → Ru(CO)3* + dmbd*", "abbreviations": {"dmbd": "2,3-dimethylbutadiene, C6H10"}, "face": "RuAl(110)", "about": "Part of a network of reactions for the thermal atomic layer deposition of RuAl on itself. The slab was cut from the crystal at rev-vdW-DF2's lattice (a = 2.993 Å), and is 6.3 Å thick, with its lowest 50% of atoms held and Al and Ru outermost. In rev-vdW-DF2 its surface energy is 42% above that of the lowest face that was tried, (100), at chemical potentials midway between those of the film's equilibria with its two neighbouring solids. In rev-vdW-DF2's tests of this slab with Cl, CO and an adatom, a finer k-mesh than the energies' moved an energy of adsorption by up to 0.007 eV (0.4%), a wider cell (where the site was the same) by 0.01 eV (0.6%), and more held layers by 0.05 eV (2.7%), where the percentages are of those energies' mean size. The clean slab has no moment in rev-vdW-DF2, but r²SCAN+rVV10 has a magnetic state that is 1 meV an atom lower, which isn't used.", "method": "Plane-wave PAW DFT in our DFT code. rev-vdW-DF2 made the structures and vibrations, from starts that learned potentials proposed, and r²SCAN+rVV10, optB88-vdW and RPBE are single points on those structures. optB88-vdW is close kin to rev-vdW-DF2, so their agreement shows little, and RPBE has no dispersion, so it binds large fragments too weakly. A star marks what is adsorbed. Each fragment is alone in its cell on a clean face, where a film that grows is crowded and rough. Energies are electronic, with no zero-point energy unless they say so. The slab is Al56Ru56, with its lowest 56 atoms held, in a cell of 1.77 nm² by 25 Å, with a dipole correction. Its k-mesh is 2×2 shifted for structures and 3×3 shifted for energies, which are extrapolated from a Gaussian smearing of 0.2 eV. Each energy had a search for lower electronic states. rev-vdW-DF2's also tested for a magnet, and the other methods have spin only where it found one. Wavenumbers are with the slab held still, so by the reduced mass the stretch of a bond to one of its atoms is too low, by up to about half where that atom is much the lighter. Reactants and products are each at their lowest found, and apart, from runs that aren't among those timed here. For a metal complex that any cycle doses, a whole silane, H2, O2, O3 and N2O, that is only among the forms in which it lands from the gas. Free molecules and solids were relaxed in rev-vdW-DF2 too, in cells and meshes of their own, and each method has one cutoff for them and the slab. Atoms count as bonded within 1.22 times the sum of their covalent radii plus 0.1 Å, and hollows of different stacking aren't told apart.", "search": "The learned potential PET-MAD began 64 scans, and refined the lowest. Another learned potential climbed from 32 copies of the lowest tops. DFT tried 2 of the lowest paths, and a lower one may exist. Moves between sites and conformers are taken to be faster than the step. One calculator jumped between all these structures, which is the likely cause of any warning on its trajectory's energy.", "known_errors": ["Against 15 barriers of small molecules on Ru, Rh, Ir and NiAl, derived from measurements (three are those of functionals that match molecular beams, one of them RPBE), the mean absolute error was 0.41 eV (46% of the mean size) in rev-vdW-DF2, 0.50 (55%) in r²SCAN+rVV10, 0.35 (39%) in optB88-vdW and 0.16 (18%) in RPBE. On average rev-vdW-DF2 put the 7 from the gas 0.56 eV (77%) too low, the 5 splittings on the surface 0.29 eV (31%) too low and the 3 recombinations 0.28 eV (22%) too high. In rev-vdW-DF2, 29 differences between them of over 0.2 eV (0.87 on average) were 58% off, and 86% had the right sign. So rev-vdW-DF2 missed our pass mark (0.2 eV and 25%, with differences under 50% off and 85% right in sign). RPBE met it. Trends between faces are barely tested. No measured case had a halogen, a precursor or a large ligand, or was on Mo or a silicide.", "In all 26 whole reactions that were checked against tabulated enthalpies (of metal halides, carbonyls and RuO₄), all four methods put the way from the gaseous precursor to the film too far uphill, by a mean 1.6 to 1.9 eV a molecule (47% to 57% of the mean size). Their spread doesn't show this error, and how it's shared among the steps is unknown.", "A random 162 steps were searched again on PET-MAD alone, about three times as hard and from another seed. In rev-vdW-DF2 its top was over 0.1 eV lower (about 14% of a typical barrier) in 24, and that much higher in 11. Only 10 of the lower ones were converged saddles that lead to the products, and those were at most 0.5 eV lower.", "As a test of the program alone, VASP made r²SCAN+rVV10 single points on the same structures for 1099 steps of smaller fragments without spin. Its barriers differed from our DFT code's by a mean 0.004 eV (0.6% of their mean size), and by at most 0.03."], "outcome": "On the lowest proposed path DFT couldn't converge this step's saddle, so the barrier is only an estimate, which may be too high or too low. The top is no stationary point: DFT relaxed it with its reacting coordinates held where PET-MAD's path was highest, and with springs on any other bond within the adsorbate that was about to part. Its distances from the slab were held too, as a first relaxation slid away from that point or was otherwise unsound. ", "reaction_energy_eV": {"rev-vdW-DF2": -1.27, "r²SCAN+rVV10": -1.36, "optB88-vdW": -1.19, "RPBE": -1.23, "range": "0.17 eV, 13% of their mean size (0.17 eV without RPBE)", "signs": "agree"}, "in_rev-vdW-DF2": {"apart": {"Ru(dmbd)(CO)3*": "Ru to 2 Al and 2 Ru; C to 1 Al and 2 Ru (×2); H to 1 Ru; C to 2 Ru; O to 1 Ru (×2)", "Ru(CO)3*": "Ru to 2 Al and 2 Ru; C to 1 Al and 2 Ru (×3); O to 1 Ru", "dmbd*": "C to 1 Ru (×4)"}, "at_the_top": {"bonds_to_the_slab_Å": {"Ru1–Ru(s)": [2.66, 2.77], "Ru1–Al(s)": [2.98, 3.04], "C2–Al(s)": [2.19], "C2–Ru(s)": [2.21, 2.47], "C5–Ru(s)": [2.15], "C18–Ru(s)": [1.98], "C20–Ru(s)": [2.0], "C20–Al(s)": [2.2], "O21–Al(s)": [2.22], "O21–Ru(s)": [2.29]}, "own_bonds_Å": {"C2–C5": 1.47, "C5–C6": 1.52, "C5–C10": 1.46, "C10–C11": 1.37, "C10–C14": 1.5, "Ru1–C18": 2.06, "C18–O19": 1.21, "Ru1–C20": 1.93, "C20–O21": 1.3, "Ru1–C22": 1.89, "C22–O23": 1.16}, "bader_charge_e": -1.98, "bader_charges_e": {"Ru1": 0.45, "C2": -0.49, "C5": -0.08, "C6": 0.02, "C10": -0.01, "C11": -0.17, "C14": 0.02, "C18": 0.59, "O19": -1.13, "C20": 0.11, "O21": -1.2, "C22": 0.88, "O23": -1.11}, "work_function_eV": {"clean": 4.91, "with_it": 4.86}, "d_band_centre_of_the_bonded_atoms_when_clean_eV": -0.83, "largest_move_of_a_slab_atom_Å": 0.23, "wavenumbers_cm-1": "85i 40 47 51 73 77 89 97 118 124 134 148 204 212 216 255 296 330 343 364 369 393 399 418 435 455 456 468 500 502 546 553 560 637 721 739 789 892 955 976 999 1011 1027 1091 1165 1183 1203 1307 1333 1354 1356 1367 1416 1416 1433 1443 1516 1602 1955 2507 2803 2893 2921 2951 2955 2973 3003 3048 3099"}}, "notes": ["Whatever has over nine atoms other than H is in a wider cell than the rest. Each energy is taken against its own cell's clean slab."], "run_times": ["a search for a fragment's poses with the learned potential PET-MAD (135 atoms): 2,926 s on 16 vCPUs (Intel Xeon).", "a search for a step's saddles with the learned potential PET-MAD (135 atoms): 5,909 s on 16 vCPUs (AMD EPYC).", "rev-vdW-DF2 search for a saddle and its ends in our DFT code, with the learned potential PET-MAD choosing the steps (135 atoms): 3,047 s on 16 vCPUs (AMD EPYC).", "rev-vdW-DF2 relaxation of a slab in our DFT code (112 atoms): 59 s on 16 vCPUs (Intel Xeon).", "rev-vdW-DF2 single point on a slab in our DFT code, with a search for lower electronic states, 3 runs (112 to 135 atoms): 43 to 1,091 s each on 16 vCPUs (AMD EPYC, Intel Xeon).", "r²SCAN+rVV10 single point on a slab in our DFT code, with a search for lower electronic states, 2 runs (112 to 135 atoms): 177 to 504 s each on 16 vCPUs (AMD EPYC, Intel Xeon).", "optB88-vdW single point on a slab in our DFT code, with a search for lower electronic states, 2 runs (112 to 135 atoms): 126 to 302 s each on 16 vCPUs (AMD EPYC, Intel Xeon).", "RPBE single point on a slab in our DFT code, with a search for lower electronic states, 2 runs (112 to 135 atoms): 69 to 100 s each on 16 vCPUs (AMD EPYC, Intel Xeon).", "searches for saddles and their ends with a learned potential, and not DFT (135 atoms): 63 s on one shared H100.", "rev-vdW-DF2 relaxation of a held top in our DFT code, with the learned potential PET-MAD choosing the steps (135 atoms): 119 s on 16 vCPUs (AMD EPYC).", "rev-vdW-DF2 force constants of an adsorbate by finite differences in our DFT code, 4 runs (135 atoms): 648 to 2,058 s each on 16 vCPUs (AMD EPYC, Intel Xeon)."]}